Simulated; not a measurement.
{"formula": "Hf3Pt4Bi4", "space_group": "I-42m", "property": "effective masses", "method": {"name": "r²SCAN without spin–orbit coupling or phonons, as the bare bands' conductivity masses, averaged over each edge's carriers at 300 K", "program": "The DFT code and BoltzTraP2 26.3.1", "known_error": "In our tests against HSE06 with spin–orbit coupling, r²SCAN's mean masses were 8% off for the electrons of 12 semiconductors and 13% off for the holes of nine, which were mostly too light."}, "notes": ["A carrier's mass is the harmonic mean over directions.", "The distance to the next band is the least at one k-point, among the states within 0.1 eV of the edge.", "Spin–orbit coupling on its heavy atoms can change the masses markedly.", "Coordinates of k are in the reciprocal axes of the conventional cell.", "The remaining notes are on the crystal's structure and ground state.", "The ground state's two gaps alone don't show whether spin–orbit coupling has inverted the bands.", "Without spin–orbit coupling, the gap in r²SCAN of a compound of Pb, Bi or Po can be far wider than the real one, as it is in PbTe and Bi₂Te₃."], "caution": "Some of these results are doubtful; see the notes after them.", "structure": {"cell": {"a": 6.516, "c": 12.643}, "sites": [["Hf", "2a", 0, 0, 0], ["Hf", "4d", 0, 0.5, 0.25], ["Pt", "8i", 0.2277, 0.2277, 0.1327], ["Bi", "4c", 0, 0.5, 0], ["Bi", "4e", 0, 0, 0.2757]], "relaxed_in": "r²SCAN", "starting_structure": "a calculated one from the Open Quantum Materials Database"}, "values": {"electron_mass_mₑ": 0.24, "electron_masses_by_direction_mₑ": {"in the ab plane": 0.19, "along c": 0.44}, "electron_density_of_states_mass_mₑ": 0.29, "effective_density_of_conduction_states_at_300_K_per_cm3": 4e+18, "conduction_bottom_at": "Γ", "distance_to_the_next_conduction_band_eV": 0.68, "hole_mass_mₑ": 0.43, "hole_masses_by_direction_mₑ": {"in the ab plane": 0.29, "along c": 25}, "hole_density_of_states_mass_mₑ": 1.5, "effective_density_of_valence_states_at_300_K_per_cm3": 4.6e+19, "valence_top_at": "zone-boundary point k = (0.5, 0.5, 0)", "distance_to_the_next_valence_band_eV": 0.04}, "ground_state": {"method": "r²SCAN", "program": "dft", "energy_above_hull_meV_per_atom": 57, "magnetic_order": "none"}, "notes_on_the_results": {"notes": ["HSE06 puts the conduction bottom at zone-boundary point k = (0, 0, 1), so the electrons' masses may differ from these.", "Spin–orbit coupling may invert these bands, which would make these masses false."]}, "run_times": {"this_property": ["r²SCAN single point with band energies, 2 runs (11 atoms, 5×5×5 k-mesh): 38 s (bands at 27 k-points) and 48 s (bands at 1 k-point) on 4 vCPUs (Intel Xeon).", "r²SCAN single point with band energies, 5 runs (11 atoms, 5×5×5 k-mesh): from 45 s (bands at 249 k-points) to 67 s (bands at 246 k-points) on 16 vCPUs (Intel Xeon), summing to 4.5 min.", "BoltzTraP2, band interpolation and Boltzmann transport (11 atoms, 4 bands, 645 irreducible k-points): 11 s on 4 vCPUs (Intel Xeon).", "Together these used 78 vCPU-minutes."]}}